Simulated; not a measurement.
{"formula": "Mn4Se5S", "space_group": "C2/m", "property": "electric field gradients and quadrupole couplings", "method": {"name": "r²SCAN", "program": "dft", "known_error": "In our tests on 74 crystals, none a known magnet or with a U, 83 quadrupole couplings lay typically 10% from the measured ones, but small ones can be far off, and in four salts with nearly degenerate d orbitals Fe's Mössbauer splittings were mostly 1.6 to 3 times too large."}, "notes": ["The gradients are for atoms at rest. Vzz is the tensor's principal value of largest size. A coupling is the size of eQVzz/h, for the isotope's tabulated quadrupole moment Q (Stone, IAEA, INDC(NDS)-0833, 2021). A site's number counts its element's sites in the structure's order.", "The gradients are those of the magnetic state, whose order, uneven filling of the orbitals or slight distortion can give a site a gradient or an asymmetry that the structure's symmetry forbids. Where it makes a site's atoms differ, the largest is given. An NQR line leaves out the hyperfine field of that order, which would split it.", "The remaining notes are on the crystal's structure and ground state.", "Without a U, r²SCAN can turn an insulating sulfide or selenide with moments into a metal, as r²SCAN did GaV₄S₈ in our tests, though most such metals had no gap in HSE06 either.", "r²SCAN can give a metal moments that are too large, or that the real one lacks, and can choose the wrong order.", "r²SCAN's large moments on Mn made several metals' volumes over 5% too large in our tests."], "caution": "Some of these results are doubtful; see the notes after them.", "structure": {"cell": {"a": 16.07, "b": 3.617, "c": 7.403, "beta": 103.23}, "sites": [["Mn", "4i", 0.167, 0, 0.593], ["Mn", "4i", 0.4969, 0, 0.247], ["Se", "2a", 0, 0, 0], ["Se", "4i", 0.3359, 0, 0.6447], ["Se", "4i", 0.3353, 0, 0.1782], ["S", "2c", 0, 0, 0.5]], "relaxed_in": "r²SCAN", "starting_structure": "a calculated one from the Alexandria database"}, "values": {"sites": {"Mn1": {"Vzz_1e21_V_per_m2": 3.95, "asymmetry": 0.03, "Vzz_axis": "along its bonds to S and Se", "isotope": "55Mn", "quadrupole_coupling_size_MHz": 31.6, "highest_NQR_line_MHz": 9.46}, "Mn2": {"Vzz_1e21_V_per_m2": -2.03, "asymmetry": 0.12, "Vzz_axis": "towards a neighbouring Se", "isotope": "55Mn", "quadrupole_coupling_size_MHz": 16.2, "highest_NQR_line_MHz": 4.84}, "Se1": {"Vzz_1e21_V_per_m2": -20.8, "asymmetry": 0.08}, "Se2": {"Vzz_1e21_V_per_m2": 6.21, "asymmetry": 0.36}, "Se3": {"Vzz_1e21_V_per_m2": -5.6, "asymmetry": 0.65}, "S": {"Vzz_1e21_V_per_m2": 1.38, "asymmetry": 0.61, "isotope": "33S", "quadrupole_coupling_size_MHz": 2.31, "highest_NQR_line_MHz": 1.22}}}, "ground_state": {"method": "r²SCAN", "program": "dft", "energy_above_hull_meV_per_atom": 54, "magnetic_order": "ferromagnetic"}, "notes_on_the_results": {"notes": ["By Löwdin's projections, Mn1's d orbitals hold 5.36 electrons, and dxy + dx²−y² − (dxz + dyz)/2 − dz² is +0.01, with z along the axis of Vzz; Mn2's d orbitals hold 5.34 electrons, and dxy + dx²−y² − (dxz + dyz)/2 − dz² is −0.02, with z along the axis of Vzz. These counts move charge from anions to cations, so they compare only between sites with like neighbours, and to about 0.03 electron. A positive imbalance makes Vzz more positive, but uneven p orbitals, which aren't counted, often outweigh it.", "At Se1, Se2, Se3 and S, a coarser mesh of k-points may change the gradient by up to a quarter, or by 0.04 × 10²¹ V/m² where it is small."]}, "run_times": {"this_property": ["r²SCAN single point with electric field gradients, 2 runs (10 atoms, spin-polarised): 95 s (972 k-points) and 3.9 min (2,250 k-points) on 16 vCPUs (AMD EPYC).", "r²SCAN single point (10 atoms, 450 k-points, spin-polarised): 79 s on 16 vCPUs (AMD EPYC).", "Together these used 1.8 vCPU-hours."]}}